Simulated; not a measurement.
{"formula": "Mn3Al2Si3O12", "space_group": "Ia-3d", "property": "band gap and magnetic moments under pressure", "method": {"name": "r²SCAN+U (U = 1.7 eV on Mn), from cells of slightly less and more volume with the shape and atoms relaxed, at 0 K", "program": "dft", "known_error": "In our tests of r²SCAN on nine mostly stiff crystals without moments, the gap's dE/d ln V was on average 1.0 eV from the measured one and its dE/dP 7 meV per GPa, though a soft crystal's error per GPa can be many times that, and those tests say nothing of a magnet's slopes."}, "notes": ["The remaining notes are on the crystal's structure and ground state.", "In our tests on oxides of divalent Mn or Ni, the gap in r²SCAN with a U was mostly too narrow, by up to 1.8 eV.", "r²SCAN+U can choose the wrong magnetic order, or give one to a crystal that really has none."], "caution": "The crystal's structure or ground state is in some doubt; see the notes after the results.", "values": {"gap_slope_with_pressure_meV_per_GPa": 25.4, "gap_slope_with_log_volume_eV": -4.53, "least_direct_gap_slope_with_log_volume_eV": -4.61, "log_moment_slope_with_log_volume": 0.05, "hydrostatic_bulk_modulus_GPa": 179}, "measured": ["The measured bulk modulus is 177.6 GPa, at 298 K, from compression and elasticity data (assessed by Angel et al., Contributions to Mineralogy and Petrology, 2022).", "Crystals usually soften as they warm, so a modulus that is measured at room temperature tends to lie below the true one at 0 K.", "Measured: bulk modulus 171.8 GPa (garnet, 298 K, adiabatic, Hill average from single-crystal constants, resonance).", "Measured: bulk modulus 172.3 GPa (spessartine, from measured single-crystal elastic constants).", "Measured: bulk modulus 174.2 GPa (spessartine)."], "structure": {"cell": {"a": 11.623}, "sites": [["Mn", "24c", 0.125, 0, 0.25], ["Al", "16a", 0, 0, 0], ["Si", "24d", 0.375, 0, 0.25], ["O", "96h", 0.0352, 0.0475, 0.6522]], "relaxed_in": "r²SCAN+U (U = 1.7 eV on Mn)", "starting_structure": "a measured one from the Crystallography Open Database"}, "ground_state": {"method": "r²SCAN+U", "program": "dft", "energy_above_hull_meV_per_atom": 0, "band_gap_eV": 4.39, "magnetic_order": "antiferromagnetic", "kind_of_order_is_decided_in_this_method": false}, "notes_on_the_results": {"notes": ["With 2% less and more volume (steps of 0.02 in ln V), and the shape and atoms relaxed, in the same magnetic order, the pressure changes by +3.73 and −3.42 GPa, which is a bulk modulus of 179 GPa.", "The r²SCAN+U gap changes by +89 meV when squeezed and by −92 meV when stretched, so dE/d ln V is −4.53 eV and dE/dP is 25.4 meV per GPa.", "The least direct gap changes by +91 meV when squeezed and by −94 meV when stretched, so its dE/d ln V is −4.61 eV and its dE/dP is 25.8 meV per GPa.", "The integral of the spin density's size, which is 0.74 μB per atom, changes by −0.10% when squeezed and by +0.10% when stretched, so d ln m/d ln V is 0.05.", "The remaining notes are on the crystal's structure and ground state.", "The magnetic order is undecided, since the lowest states are too close to rank with confidence.", "The gap depends on the order: in r²SCAN+U and on the same k-points, another state, with a net moment of 5.0 μB per formula unit, has a gap that is 0.10 eV narrower."]}, "run_times": {"this_property": ["r²SCAN+U relaxation in a fixed cell, 5 runs (80 atoms, 4×4×4 k-mesh, spin-polarised): from 2.5 min (2 steps) to 5.5 min (5 steps) on 16 vCPUs (AMD EPYC), summing to 21 min.", "r²SCAN+U single point with band energies, 3 runs (80 atoms, 4×4×4 k-mesh, bands at 35 k-points, spin-polarised): 1.8 to 3.2 min each on 16 vCPUs (AMD EPYC), summing to 7.8 min.", "Together these used 7.6 vCPU-hours."]}}